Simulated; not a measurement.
{"formula": "Fe2TiSn", "space_group": "Fm-3m", "property": "phonon spectrum", "method": {"name": "harmonic phonons by finite displacements in r²SCAN", "program": "The DFT code for the forces and phonopy 4.13 for the interpolation, with our own scripts for the force constants and sums", "known_error": "In our tests on crystals that r²SCAN makes magnetic metals, the highest optical frequency at Γ, without any longitudinal shift, was typically 4% from the measured one and at worst 19% (12 crystals), but it gave a stable ferromagnet (hcp Co) a large imaginary mode in two programs."}, "notes": ["The force constants are from frozen waves at 9 distinct wavevectors, on a superlattice that is at least 12 Å across.", "Its magnetic state has less symmetry than its space group, as has any distortion that comes with it, which can split modes, and where it makes two kinds of one named point, the softer is listed.", "The electrons are smeared by 0.15 eV, which weakens any anomaly that comes from the Fermi surface.", "The sums over the modes are given whether or not the crystal survives to each temperature, and leave out anharmonicity, thermal expansion, the electrons' part and the spins' part.", "The k-points can move a metal's low modes far: in our tests a denser mesh raised one by half in one metal, and made a large imaginary one real in another.", "An instability that the Fermi surface causes between the calculated wavevectors could be missed, as could a weak one to a uniform strain.", "The Debye temperature is that of a Debye spectrum with the same mean frequency, and can lie far from the usual one, which rests on the sound waves.", "The dispersion's lines are in the reciprocal axes of the conventional cell, and run from Γ up to the wave that doubles the primitive cell. A point with * is interpolated, which is least sure for the lowest branches, and can make a real mode imaginary. The moments make some equivalent directions unlike. Each line is only one of those, and its indices don't say which.", "The values leave out spin–orbit coupling.", "The remaining notes are on the crystal's structure and ground state.", "r²SCAN puts the magnetic metals Cr, Fe and Co too low in energy beside many of their compounds, so one that has been made can seem unstable, most of all where that element is among its competing phases.", "r²SCAN can give a metal moments that are too large, or that the real one lacks, and can choose the wrong order."], "caution": "The crystal's structure or ground state is in some doubt; see the notes after the results.", "values": {"has_imaginary_modes": false, "highest_frequency_cm-1": 263, "optical_frequencies_at_gamma_cm-1": [211, 211, 211, 214, 216, 216, 219, 259, 259], "frequencies_at_zone_boundary_cm-1": {"X": [97, 97, 151, 194, 194, 202, 202, 209, 229, 237, 262, 262], "L": [101, 111, 146, 151, 162, 198, 221, 236, 239, 239, 240, 245]}, "dispersion_cm-1": {"(ζ, 0, 0)": {"ζ = 0": [0, 0, 0, 211, 211, 211, 214, 216, 216, 219, 259, 259], "ζ = 1/4*": [44, 47, 64, 188, 194, 206, 211, 223, 231, 233, 255, 255], "ζ = 1/2*": [81, 86, 123, 171, 174, 194, 207, 229, 240, 245, 246, 248], "ζ = 3/4*": [100, 105, 155, 171, 174, 199, 213, 218, 222, 239, 254, 255], "ζ = 1": [101, 107, 155, 193, 193, 194, 200, 217, 219, 232, 256, 259]}, "(ζ, ζ, 0)": {"ζ = 0": [0, 0, 0, 211, 211, 211, 214, 216, 216, 219, 259, 259], "ζ = 1/4*": [36, 61, 102, 179, 185, 207, 209, 226, 233, 237, 247, 257], "ζ = 1/2": [75, 104, 134, 179, 199, 199, 204, 212, 219, 245, 253, 261], "ζ = 3/4*": [97, 120, 134, 190, 193, 194, 199, 207, 238, 248, 253, 263], "ζ = 1": [97, 97, 151, 194, 194, 202, 202, 209, 229, 237, 262, 262]}, "(ζ, ζ, ζ)": {"ζ = 0": [0, 0, 0, 211, 211, 211, 214, 216, 216, 219, 259, 259], "ζ = 1/8*": [28, 36, 64, 191, 200, 202, 220, 223, 224, 231, 255, 257], "ζ = 1/4*": [57, 69, 115, 180, 183, 188, 227, 230, 230, 235, 248, 253], "ζ = 3/8*": [86, 97, 138, 163, 172, 201, 212, 232, 236, 238, 246, 249], "ζ = 1/2": [101, 111, 146, 151, 162, 198, 221, 236, 239, 239, 240, 245]}}, "density_of_states": {"bin_width_cm-1": 20, "percent_of_modes": [0, 0, 1, 2, 5, 9, 7, 2, 7, 14, 17, 14, 22, 1]}, "mean_frequency_cm-1": 191, "mean_frequency_by_element_cm-1": {"Fe": 198, "Ti": 214, "Sn": 153}, "debye_temperature_of_the_mean_frequency_K": 366, "widest_gap_cm-1": 0, "zero_point_energy_meV_per_atom": 35.5, "vibrational_free_energy_meV_per_atom": {"50 K": 35, "100 K": 33, "200 K": 18, "298 K": -8, "600 K": -128, "1000 K": -348}, "vibrational_entropy_J_per_K_mol_atoms": {"50 K": 1.7, "100 K": 8.0, "200 K": 20.4, "298 K": 29.3, "600 K": 46.1, "1000 K": 58.6}, "isochoric_heat_capacity_J_per_K_mol_atoms": {"50 K": 4.6, "100 K": 13.9, "200 K": 21.2, "298 K": 23.1, "600 K": 24.5, "1000 K": 24.8}, "isochoric_specific_heat_at_298_K_J_per_g_K": 0.333, "mean_on_site_force_constant_N_per_m": {"Fe": 137, "Ti": 133, "Sn": 189}, "rms_displacement_along_one_axis_at_298_K_Å": {"Fe": 0.073, "Ti": 0.07, "Sn": 0.068}, "rms_displacement_along_one_axis_at_0_K_Å": {"Fe": 0.041, "Ti": 0.042, "Sn": 0.033}}, "structure": {"cell": {"a": 6.133}, "sites": [["Fe", "8c", 0.25, 0.25, 0.25], ["Ti", "4a", 0, 0, 0], ["Sn", "4b", 0.5, 0.5, 0.5]], "relaxed_in": "r²SCAN", "starting_structure": "a measured one from the Crystallography Open Database"}, "ground_state": {"method": "r²SCAN", "program": "dft", "energy_above_hull_meV_per_atom": 69, "magnetic_order": "antiferromagnetic"}, "notes_on_the_results": {"notes": ["The zone's boundary is listed only where a wave doubles the cell. The softest mode there has 66% of its kinetic energy on Sn and 33% on Fe, and moves the atoms mostly across the wavevector. Sn moves furthest.", "The spectrum has no gap wider than 6 cm⁻¹.", "The forces are those of its calculated antiferromagnetic order at 0 K.", "The remaining notes are on the crystal's structure and ground state.", "In its magnetic order, a distortion strains the crystal by up to 1.1%, which is averaged out in the structure that is given."]}, "run_times": {"this_property": ["r²SCAN single point, 29 runs (spin-polarised): from 18 s (8 atoms, 1,200 k-points) to 14 min (32 atoms, 300 k-points) on 16 vCPUs, summing to 2.2 h.", "phonopy, phonon spectrum and thermal properties from given force constants (4 atoms): 2 s on 4 vCPUs (AMD EPYC).", "phonopy, phonon density of states from given force constants (4 atoms): 2 s on 4 vCPUs (AMD EPYC).", "phonopy, phonon dispersion from given force constants (4 atoms): 2 s on 4 vCPUs (AMD EPYC).", "Together these used 34 vCPU-hours."]}}